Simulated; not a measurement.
{"formula": "Mg3P2", "space_group": "R-3c", "property": "relaxed structure and formation energy", "method": {"name": "r²SCAN", "program": "dft", "known_error": "On compounds other than oxides and halides in our tests, it missed measured formation enthalpies by 0.06 eV per atom and volumes by 1.6% on average. Its competing phases and elements may have used any of our builds. Put on one zero, their energies agreed within 0.13 meV per atom in nine of ten, but about one magnetic run in fifty ended in another state."}, "notes": ["A learned potential took the relaxation's first steps, and DFT finished it. No distortion of lower symmetry was looked for, except any that an order of spins or orbitals brings, so the crystal may be unstable against one.", "The hull is built from a list of measured and predicted phases of these elements, in the same method. Most of those were relaxed by a learned potential and then loosely by DFT, which in a few left the potential's cell as it was.", "The formation energy is relative to hcp Mg and black P (measured enthalpies usually start from red P or else from white P, which lies higher).", "The gap in r²SCAN is typically 20 to 30% too narrow, by our tests."], "structure": {"cell": {"a": 6.612, "c": 16.44}, "sites": [["Mg", "18e", 0.2806, 0, 0.25], ["P", "12c", 0, 0, 0.1351]], "relaxed_in": "r²SCAN", "before_relaxation": {"source": "a calculated one from the Open Quantum Materials Database", "space_group": "R-3c", "cell": {"a": 6.633, "c": 16.405}, "sites": [["Mg", "18e", 0.2801, 0, 0.25], ["P", "12c", 0, 0, 0.1344]]}}, "values": {"formation_energy_eV_per_atom": -0.75, "energy_above_hull_meV_per_atom": 73, "cohesive_energy_eV_per_atom": 3.13, "band_gap_eV": 1.67, "gap_is_direct": true, "least_direct_gap_eV": 1.67, "density_g_per_cm3": 2.16, "volume_Å3_per_atom": 20.75, "magnetic_order": "none", "dimensions_of_bonding": 3, "is_polar": false, "nearest_neighbours_Å": {"Mg–P": 2.54}, "neighbours": {"Mg": "4 P (2 at 2.54 and 2 at 2.65 Å) [MgP₄, with angles of 91, 99, 110 and 130°]", "P": "6 Mg (3 at 2.54 and 3 at 2.65 Å)"}, "shortest_distances_of_other_pairs_Å": {"Mg–Mg": 3.21}, "lowest_mixture_of_other_formulas": [{"formula": "Mg5P4", "space_group": "Pnma", "share_of_atoms": 0.9, "formation_energy_eV_per_atom": -0.68, "structure_is_by_analogy": true}, {"formula": "Mg", "share_of_atoms": 0.1}], "energy_above_that_mixture_meV_per_atom": -139}, "measured": ["Measured on Mg3P2 (Ia-3): band gap 1.6 eV (approximate value).", "Measured on Mg3P2 (Ia-3): density 2.055 g/cm³.", "Measured on Mg3P2 (anti-Mn2O3 type, Ia-3): density 2.06 g/cm³ (298 K).", "Measured on Mg3P2 (Ia-3): formation enthalpy -464.6 kJ/mol (298 K, relative to white phosphorus).", "Measured on Mg3P2 (Ia-3): formation enthalpy -464 kJ/mol, or -0.962 eV/atom (298 K).", "Measured on Mg3P2 (Pn-3m): volume 20.75 Å³/atom (diffraction)."], "notes_on_the_results": {"notes": ["Through its 4 P, Mg shares edges with 4 Mg, and corners with 12 Mg (Mg–P–Mg 89 to 153°).", "The crystal lies 73 meV per atom above another structure of this formula, a measured one (COD 1011360) in space group Ia-3. That structure has a formation energy of −0.824 eV per atom and 21.7 Å³ per atom, and is listed with 40 atoms in its primitive cell. On its own mesh of k-points, that structure's gap is 2.0 eV in r²SCAN.", "No moments survive from a start with parallel spins.", "The band gap is direct, at Γ."]}, "run_times": {"relaxation_and_ground_state": ["The learned potential PET-MAD, first guess at the structure, which DFT may not use (10 atoms): 10 s on 4 vCPUs (AMD EPYC).", "r²SCAN single point, 2 runs (10 atoms): 5 s (50 k-points, spin-polarised) and 7 s (6×6×6 k-mesh) on 4 vCPUs (AMD EPYC).", "r²SCAN relaxation (10 atoms, 50 k-points, 5 steps): 5 s on 4 vCPUs (AMD EPYC).", "r²SCAN single point with band energies, 4 runs (10 atoms, 50 k-points): from 4 s (bands at 4 k-points) to 6 s (bands at 50 k-points) on 4 vCPUs (AMD EPYC), summing to 19 s.", "Together these used 3.1 vCPU-minutes."]}}